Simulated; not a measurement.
{"material": "ZrPt₃ on 6H-SiC(000-1)", "family": "contacts to silicon carbide", "design": {"semiconductor": "6H-SiC", "face": "(000-1)", "contact": "ZrPt3"}, "name": "ZrPt₃ on 6H-SiC(000-1)", "semiconductor": "6H-SiC", "semiconductor_face": "(000-1)", "contact": "ZrPt3", "contact_structure": "relaxed from COD 1522858", "contact_space_group": "Pm-3m", "spin": "none, so any magnetic order is left out", "terminating_element": null, "segregated_element": null, "method": "Periodic cells of alternating semiconductor and contact, each with two interfaces and its own orientation of the contact, which takes the strain. The learned potential PET-MAD chose each cell's endings and arrangement. Our DFT code then relaxed all but the semiconductor's middle in r²SCAN (PAW, 480 eV). A barrier joins r²SCAN's Fermi level to the bulk's HSE06 band edges through the electrostatic potential in that middle, with spin–orbit coupling in the valence edge. It is the named face's, and the interface energy is the mean of that face's and the opposite one's. The interface energy is against the bulk semiconductor and the strained contact, whose strain energy is the learned potential's, at the chemical potentials given, which are in the middle of any range that is left free, and against the pure element for any added atoms. That with no reservoir has each cell at the potentials that favour it least, of those that the two crystals allow. A relaxation has settled once its forces are under 0.12 eV/Å and the next step promises under 0.03 eV, or once they are under 0.35 eV/Å and two steps have gained under 0.03 eV.", "check_against_measurements": {"summary": "This method failed its comparison with measurements on such contacts. Against 8 published barriers of cleanly laid or reacted contacts on bare 6H-SiC, it was 0.39 eV off (root mean square), and 0.18 eV too high on average. Seven more, on oxygen-covered 3C-SiC, were 0.71 eV too low. Over all 15, the difference between two contacts was 0.51 eV off, which is worse than the 0.41 eV of predicting none, and had the right sign in only 12 of 23 pairs that differ by 0.2 eV or more. Most compounds, and interface energies, are unchecked. The calculated gaps are 0.11 to 0.14 eV under the measured ones in Hara's thesis (Kyoto University). So these values are this method's, and aren't known to be a real contact's.", "properties": {}}, "notes": ["on this polar face the barrier is rough, as the potential's slope in the semiconductor's middle is followed in a straight line to the face", "every interface is clean and at 0 K; the search lets the outer 3 to 4 Å of each crystal mix, which for a reactive metal can take up most or all of the contact, as that may be only 11 Å thick", "the search is short and can miss the lowest arrangement, and the barriers have no image lowering or band bending", "the k-mesh is shifted to leave out the zone's centre, so states at a band's very edge aren't sampled; a negative barrier means that the Fermi level lies in the band, and its size is rough", "VASP supplied the band edges' small steps from the k-mesh to the true extrema, and the spin–orbit shift", "the search could add or remove outer atoms, so the element that meets the contact needn't be the one that usually ends this face"], "electron_barrier_eV": 0.81, "hole_barrier_eV": 2.1, "hse06_band_gap_eV": 2.91, "interface_energy_J_per_m2": 1.21, "interface_energy_with_no_reservoir_J_per_m2": 2.19, "values_are": "means over the cells", "cells_without_a_result": 0, "barrier_standard_error_eV": 0.19, "barrier_standard_error_is": "from the 0.27 eV by which such a contact's cells usually scatter", "chemical_potentials_against_the_elements_eV": {"Si": -0.36, "C": -0.36, "Zr": -2.22, "Pt": -0.74}, "cells": [{"contact_face": "(100)", "contact_strains_percent": [-2.6, -6.3], "area_angstrom2": 73.8, "formula": "C72Pt53Si83Zr15", "electron_barrier_eV": 0.83, "hole_barrier_eV": 2.08, "interface_energy_J_per_m2": 1.02, "rough_electron_barrier_at_the_opposite_face_eV": 1.48, "k_mesh": [6, 2, 1], "largest_force_eV_per_angstrom": 0.102, "relaxation_settled": true, "thickest_mixed_layer_angstrom": 0.3, "contact_atoms": 68, "contact_atoms_over_3.6_angstrom_from_the_semiconductors": 44, "structure_from_the_learned_potential": {"lattice_angstrom": [[4.615, 2.664, 0.0], [-9.23, 10.658, 0.0], [-1.896, 3.345, 37.004]], "species": ["Zr", "Zr", "Pt", "Pt", "Zr", "Pt", "Pt", "Zr", "Zr", "Pt", "Si", "Si", "Pt", "Pt", "Pt", "Pt", "Pt", "Pt", "Pt", "Pt", "Pt", "Si", "Si", "Si", "Si", "Si", "Si", "Si", "Si", "Si", "C", "C", "C", "C", "C", "C", "C", "C", "C", "Si", "Si", "Si", "Si", "Si", "Si", "Si", "Si", "Si", "C", "C", "C", "C", "C", "C", "C", "C", "C", "Si", "Si", "Si", "Si", "Si", "Si", "Si", "Si", "Si", "C", "C", "C", "C", "C", "C", "C", "C", "C", "Si", "Si", "Si", "Si", "Si", "Si", "Si", "Si", "Si", "C", "C", "C", "C", "C", "C", "C", "C", "C", "Si", "Si", "Si", "Si", "Si", "Si", "Si", "Si", "Si", "C", "C", "C", "C", "C", "C", "C", "C", "C", "Si", "Si", "Si", "Si", "Si", "Si", "Si", "Si", "Si", "C", "C", "C", "C", "C", "C", "C", "C", "C", "Si", "Si", "Si", "Si", "Si", "Si", "Si", "Si", "Si", "C", "C", "C", "C", "C", "C", "C", "C", "C", "Si", "Si", "Si", "Si", "Si", "Si", "Si", "Si", "Si", "C", "C", "C", "C", "C", "C", "C", "C", "C", "Si", "Si", "Si", "Si", "Si", "Si", "Si", "Si", "Si", "Pt", "Pt", "Pt", "Pt", "Pt", "Pt", "Pt", "Pt", "Pt", "Pt", "Pt", "Pt", "Zr", "Zr", "Pt", "Pt", "Zr", "Zr", "Zr", "Pt", "Pt", "Pt", "Pt", "Pt", "Pt", "Pt", "Pt", "Pt", "Pt", "Pt", "Pt", "Pt", "Pt", "Pt", "Zr", "Zr", "Zr", "Zr", "Zr", "Pt", "Pt", "Pt", "Pt", "Pt", "Pt", "Pt", "Pt", "Pt", "Pt"], "cartesian_positions_angstrom": [[-3.756, 5.456, -14.938], [3.684, 3.41, -14.938], [-5.017, 7.927, -15.162], [-4.278, 11.594, -15.156], [-0.04, 4.428, -14.88], [-1.483, 6.859, -15.121], [1.409, 2.007, -15.128], [-2.761, 9.322, -14.939], [-6.533, 10.195, -14.927], [-2.349, 3.096, -14.977], [-1.122, 7.755, -12.871], [1.066, 1.136, -12.868], [-1.741, 5.082, -12.808], [-4.628, 9.769, -12.801], [-5.903, 12.204, -12.816], [1.666, 3.766, -12.795], [-3.382, 7.322, -12.805], [-7.855, 9.489, -12.653], [-6.06, 7.406, -12.666], [-0.749, 2.529, -12.636], [0.662, 6.326, -12.63], [-1.548, 4.464, -10.463], [1.55, 4.42, -10.462], [-6.126, 12.425, -10.434], [-3.101, 7.111, -10.431], [-4.619, 9.766, -10.417], [-0.045, 1.831, -10.394], [0.025, 7.058, -10.384], [-7.674, 9.768, -10.352], [-1.561, 9.77, -10.359], [1.526, 0.921, -9.794], [-1.553, 6.231, -9.777], [-3.043, 3.528, -9.767], [-4.618, 6.189, -9.775], [3.082, 3.54, -9.773], [-0.006, 3.594, -9.764], [-3.093, 8.874, -9.75], [-4.612, 11.538, -9.744], [-6.143, 8.888, -9.712], [1.534, 0.903, -7.884], [-1.541, 6.222, -7.881], [-3.063, 3.547, -7.874], [0.001, 3.571, -7.874], [3.08, 3.552, -7.878], [-4.613, 6.208, -7.875], [-3.084, 8.879, -7.864], [-4.617, 11.544, -7.862], [-6.151, 8.883, -7.842], [-3.072, 5.325, -7.253], [1.537, 2.674, -7.254], [0.003, 0.003, -7.253], [0.002, 5.34, -7.251], [-1.529, 2.663, -7.251], [-1.54, 7.994, -7.249], [-6.162, 10.666, -7.243], [-3.08, 10.655, -7.238], [-4.614, 7.984, -7.239], [-6.157, 10.663, -5.349], [-4.613, 7.99, -5.347], [-3.078, 10.657, -5.347], [-3.074, 5.328, -5.355], [-1.537, 7.993, -5.353], [-1.535, 2.665, -5.354], [0.001, 5.333, -5.354], [0.002, 0.004, -5.354], [1.539, 2.669, -5.355], [1.537, 0.893, -4.718], [-6.153, 8.883, -4.719], [-4.616, 11.549, -4.718], [-4.614, 6.214, -4.718], [-3.076, 8.88, -4.716], [1.54, 6.218, -4.72], [-1.538, 6.218, -4.72], [3.078, 3.554, -4.72], [0.001, 3.555, -4.721], [1.538, 0.888, -2.831], [-6.153, 8.882, -2.831], [-4.615, 11.546, -2.831], [-4.615, 6.217, -2.831], [-3.077, 8.882, -2.831], [1.538, 6.217, -2.831], [-1.538, 6.217, -2.831], [3.077, 3.553, -2.831], [0.0, 3.553, -2.831], [0.0, 1.776, -2.204], [-7.692, 9.77, -2.204], [-6.153, 12.434, -2.204], [-1.538, 9.77, -2.204], [-4.615, 9.77, -2.204], [0.0, 7.105, -2.204], [-3.077, 7.105, -2.204], [1.538, 4.441, -2.204], [-1.538, 4.441, -2.204], [0.0, 1.776, -0.317], [-7.692, 9.77, -0.317], [-6.153, 12.434, -0.317], [-1.538, 9.77, -0.317], [-4.615, 9.77, -0.317], [0.0, 7.105, -0.317], [-3.077, 7.105, -0.317], [1.538, 4.441, -0.317], [-1.538, 4.441, -0.317], [-6.153, 10.658, 0.307], [-4.615, 7.993, 0.307], [-3.077, 10.658, 0.307], [-3.077, 5.329, 0.307], [-1.538, 7.993, 0.307], [-1.538, 2.664, 0.307], [0.0, 5.329, 0.307], [0.0, 0.0, 0.307], [1.538, 2.664, 0.307], [-6.153, 10.658, 2.2], [-4.615, 7.993, 2.2], [-3.077, 10.658, 2.2], [-3.077, 5.329, 2.2], [-1.538, 7.993, 2.2], [-1.538, 2.664, 2.2], [0.0, 5.329, 2.2], [0.0, 0.0, 2.2], [1.538, 2.664, 2.2], [0.0, 1.776, 2.831], [-7.692, 9.77, 2.831], [-6.153, 12.434, 2.831], [-1.538, 9.77, 2.831], [-4.615, 9.77, 2.831], [0.0, 7.105, 2.831], [-3.077, 7.105, 2.831], [1.538, 4.441, 2.831], [-1.538, 4.441, 2.831], [-0.0, 1.77, 4.72], [-7.691, 9.773, 4.714], [-6.158, 12.434, 4.72], [-1.546, 9.771, 4.708], [-4.616, 9.766, 4.712], [-0.001, 7.095, 4.708], [-3.073, 7.106, 4.711], [1.544, 4.437, 4.714], [-1.541, 4.439, 4.712], [1.537, 0.887, 5.374], [-6.157, 8.883, 5.353], [-4.614, 11.544, 5.331], [-4.618, 6.213, 5.307], [-3.08, 8.882, 5.362], [1.539, 6.211, 5.353], [-1.539, 6.211, 5.362], [3.078, 3.549, 5.373], [0.001, 3.552, 5.331], [-4.626, 6.209, 7.162], [0.004, 3.554, 7.199], [-4.61, 11.545, 7.2], [-3.074, 3.545, 7.237], [-6.155, 8.883, 7.237], [-1.541, 6.21, 7.255], [-3.082, 8.879, 7.255], [3.08, 3.548, 7.272], [1.538, 0.888, 7.273], [-1.533, 7.994, 7.843], [-4.63, 7.972, 7.832], [-3.101, 5.322, 7.832], [-1.529, 2.671, 7.87], [0.009, 5.327, 7.872], [1.528, 2.673, 7.883], [-6.14, 10.656, 7.871], [-3.072, 10.663, 7.874], [-9.226, 10.641, 7.885], [-4.692, 7.637, 9.676], [-3.419, 5.437, 9.675], [-1.26, 8.154, 9.703], [-1.22, 2.848, 9.718], [0.066, 5.036, 9.738], [-5.834, 10.836, 9.72], [-3.297, 10.861, 9.739], [1.196, 2.858, 9.744], [-4.62, 12.928, 9.748], [-2.844, 7.237, 11.073], [-1.798, 4.66, 11.116], [-4.55, 9.43, 11.115], [2.673, 1.909, 11.244], [1.846, 4.697, 11.284], [-0.084, 1.358, 11.251], [-7.316, 9.905, 11.288], [-0.025, 6.815, 11.337], [-1.804, 9.894, 11.342], [-4.255, 6.439, 13.51], [-3.351, 10.202, 13.651], [-0.547, 5.34, 13.656], [0.841, 2.996, 13.445], [-4.691, 12.573, 13.45], [-1.442, 1.65, 13.701], [-7.0, 11.269, 13.7], [-2.86, 4.016, 13.618], [-1.92, 7.785, 13.568], [-5.651, 8.856, 13.618], [-1.006, 3.528, 15.707], [2.686, 2.449, 15.682], [-3.775, 8.297, 15.665], [-0.093, 7.251, 15.698], [-7.473, 9.38, 15.697], [-2.41, 5.926, 15.668], [1.302, 4.843, 15.698], [-5.154, 10.707, 15.704], [-1.467, 9.632, 15.696], [0.376, 1.121, 15.683], [-0.558, 5.395, 17.79], [3.156, 4.322, 17.771], [-3.302, 10.161, 17.787], [-4.24, 6.446, 17.801], [-7.016, 11.235, 17.77], [-2.856, 4.051, 17.796], [0.844, 2.984, 17.779], [-5.621, 8.839, 17.794], [-1.936, 7.775, 17.811], [-4.706, 12.572, 17.778], [-1.008, 3.513, 19.883], [2.687, 2.451, 19.817], [-3.793, 8.286, 19.919], [-0.071, 7.27, 19.916], [-7.466, 9.378, 19.879], [-2.382, 5.928, 19.929], [1.296, 4.852, 19.826], [-5.155, 10.701, 19.822], [-1.483, 9.626, 19.93], [0.379, 1.118, 19.88]]}, "structure_relaxed_in_r2scan": {"lattice_angstrom": [[4.615, 2.664, 0.0], [-9.23, 10.658, 0.0], [-1.884, 3.336, 37.056]], "species": ["Zr", "Zr", "Pt", "Pt", "Zr", "Pt", "Pt", "Zr", "Zr", "Pt", "Si", "Si", "Pt", "Pt", "Pt", "Pt", "Pt", "Pt", "Pt", "Pt", "Pt", "Si", "Si", "Si", "Si", "Si", "Si", "Si", "Si", "Si", "C", "C", "C", "C", "C", "C", "C", "C", "C", "Si", "Si", "Si", "Si", "Si", "Si", "Si", "Si", "Si", "C", "C", "C", "C", "C", "C", "C", "C", "C", "Si", "Si", "Si", "Si", "Si", "Si", "Si", "Si", "Si", "C", "C", "C", "C", "C", "C", "C", "C", "C", "Si", "Si", "Si", "Si", "Si", "Si", "Si", "Si", "Si", "C", "C", "C", "C", "C", "C", "C", "C", "C", "Si", "Si", "Si", "Si", "Si", "Si", "Si", "Si", "Si", "C", "C", "C", "C", "C", "C", "C", "C", "C", "Si", "Si", "Si", "Si", "Si", "Si", "Si", "Si", "Si", "C", "C", "C", "C", "C", "C", "C", "C", "C", "Si", "Si", "Si", "Si", "Si", "Si", "Si", "Si", "Si", "C", "C", "C", "C", "C", "C", "C", "C", "C", "Si", "Si", "Si", "Si", "Si", "Si", "Si", "Si", "Si", "C", "C", "C", "C", "C", "C", "C", "C", "C", "Si", "Si", "Si", "Si", "Si", "Si", "Si", "Si", "Si", "Pt", "Pt", "Pt", "Pt", "Pt", "Pt", "Pt", "Pt", "Pt", "Pt", "Pt", "Pt", "Zr", "Zr", "Pt", "Pt", "Zr", "Zr", "Zr", "Pt", "Pt", "Pt", "Pt", "Pt", "Pt", "Pt", "Pt", "Pt", "Pt", "Pt", "Pt", "Pt", "Pt", "Pt", "Zr", "Zr", "Zr", "Zr", "Zr", "Pt", "Pt", "Pt", "Pt", "Pt", "Pt", "Pt", "Pt", "Pt", "Pt"], "cartesian_positions_angstrom": [[-3.755, 5.485, -14.964], [3.664, 3.378, -14.963], [-5.046, 7.937, -15.172], [-4.268, 11.599, -15.182], [-0.044, 4.459, -14.928], [-1.461, 6.839, -15.149], [1.348, 2.052, -15.13], [-2.774, 9.316, -14.95], [-6.544, 10.223, -14.955], [-2.343, 3.102, -15.024], [-1.188, 7.745, -12.889], [1.121, 1.122, -12.877], [-1.753, 5.037, -12.827], [-4.647, 9.764, -12.828], [-5.874, 12.217, -12.805], [1.69, 3.836, -12.816], [-3.423, 7.301, -12.791], [-7.85, 9.485, -12.665], [-6.074, 7.384, -12.671], [-0.658, 2.513, -12.637], [0.598, 6.36, -12.613], [-1.539, 4.468, -10.465], [1.556, 4.413, -10.46], [-6.125, 12.43, -10.423], [-3.099, 7.107, -10.416], [-4.613, 9.767, -10.426], [-0.042, 1.834, -10.38], [0.023, 7.056, -10.367], [-7.68, 9.763, -10.361], [-1.56, 9.763, -10.361], [1.528, 0.914, -9.795], [-1.551, 6.228, -9.758], [-3.034, 3.525, -9.773], [-4.616, 6.183, -9.768], [3.087, 3.541, -9.763], [-0.002, 3.596, -9.753], [-3.092, 8.873, -9.748], [-4.614, 11.533, -9.733], [-6.141, 8.885, -9.724], [1.534, 0.9, -7.886], [-1.542, 6.221, -7.874], [-3.06, 3.543, -7.875], [0.0, 3.572, -7.87], [3.082, 3.548, -7.873], [-4.613, 6.203, -7.874], [-3.083, 8.877, -7.868], [-4.614, 11.54, -7.86], [-6.148, 8.882, -7.853], [-3.072, 5.32, -7.245], [1.537, 2.672, -7.247], [0.005, 0.001, -7.245], [0.003, 5.34, -7.243], [-1.528, 2.661, -7.242], [-1.541, 7.993, -7.239], [-6.161, 10.664, -7.238], [-3.076, 10.654, -7.233], [-4.614, 7.982, -7.235], [-6.157, 10.661, -5.349], [-4.614, 7.989, -5.348], [-3.077, 10.656, -5.348], [-3.075, 5.326, -5.353], [-1.539, 7.994, -5.351], [-1.535, 2.664, -5.351], [0.001, 5.334, -5.352], [0.002, 0.001, -5.354], [1.538, 2.666, -5.354], [1.537, 0.891, -4.714], [-6.153, 8.882, -4.714], [-4.615, 11.547, -4.715], [-4.614, 6.214, -4.714], [-3.077, 8.88, -4.713], [1.541, 6.216, -4.715], [-1.539, 6.217, -4.716], [3.078, 3.552, -4.717], [0.001, 3.556, -4.717], [1.538, 0.888, -2.831], [-6.153, 8.882, -2.831], [-4.615, 11.546, -2.831], [-4.615, 6.217, -2.831], [-3.077, 8.882, -2.831], [1.538, 6.217, -2.831], [-1.538, 6.217, -2.831], [3.077, 3.553, -2.831], [0.0, 3.553, -2.831], [0.0, 1.776, -2.204], [-7.692, 9.77, -2.204], [-6.153, 12.434, -2.204], [-1.538, 9.77, -2.204], [-4.615, 9.77, -2.204], [0.0, 7.105, -2.204], [-3.077, 7.105, -2.204], [1.538, 4.441, -2.204], [-1.538, 4.441, -2.204], [0.0, 1.776, -0.317], [-7.692, 9.77, -0.317], [-6.153, 12.434, -0.317], [-1.538, 9.77, -0.317], [-4.615, 9.77, -0.317], [0.0, 7.105, -0.317], [-3.077, 7.105, -0.317], [1.538, 4.441, -0.317], [-1.538, 4.441, -0.317], [-6.153, 10.658, 0.307], [-4.615, 7.993, 0.307], [-3.077, 10.658, 0.307], [-3.077, 5.329, 0.307], [-1.538, 7.993, 0.307], [-1.538, 2.664, 0.307], [0.0, 5.329, 0.307], [0.0, 0.0, 0.307], [1.538, 2.664, 0.307], [-6.153, 10.658, 2.2], [-4.615, 7.993, 2.2], [-3.077, 10.658, 2.2], [-3.077, 5.329, 2.2], [-1.538, 7.993, 2.2], [-1.538, 2.664, 2.2], [0.0, 5.329, 2.2], [0.0, 0.0, 2.2], [1.538, 2.664, 2.2], [0.0, 1.776, 2.831], [-7.692, 9.77, 2.831], [-6.153, 12.434, 2.831], [-1.538, 9.77, 2.831], [-4.615, 9.77, 2.831], [0.0, 7.105, 2.831], [-3.077, 7.105, 2.831], [1.538, 4.441, 2.831], [-1.538, 4.441, 2.831], [0.0, 1.771, 4.724], [-7.691, 9.776, 4.719], [-6.158, 12.436, 4.725], [-1.545, 9.775, 4.711], [-4.616, 9.768, 4.716], [0.001, 7.097, 4.711], [-3.071, 7.109, 4.714], [1.544, 4.439, 4.718], [-1.54, 4.441, 4.715], [1.538, 0.889, 5.37], [-6.156, 8.885, 5.347], [-4.614, 11.545, 5.33], [-4.615, 6.217, 5.302], [-3.078, 8.884, 5.356], [1.541, 6.213, 5.347], [-1.537, 6.215, 5.356], [3.078, 3.552, 5.369], [-0.0, 3.554, 5.329], [-4.62, 6.214, 7.156], [0.002, 3.556, 7.202], [-4.611, 11.546, 7.203], [-3.074, 3.547, 7.236], [-6.156, 8.886, 7.237], [-1.537, 6.214, 7.253], [-3.079, 8.884, 7.253], [3.079, 3.551, 7.276], [1.538, 0.89, 7.277], [-1.527, 8.0, 7.836], [-4.629, 7.977, 7.822], [-3.098, 5.325, 7.823], [-1.532, 2.674, 7.868], [0.01, 5.332, 7.863], [1.526, 2.676, 7.875], [-6.142, 10.657, 7.87], [-3.069, 10.664, 7.865], [-9.226, 10.64, 7.877], [-4.672, 7.639, 9.662], [-3.41, 5.453, 9.663], [-1.241, 8.164, 9.691], [-1.222, 2.868, 9.722], [0.068, 5.01, 9.726], [-5.82, 10.827, 9.726], [-3.321, 10.879, 9.728], [1.174, 2.87, 9.736], [-4.622, 12.904, 9.738], [-2.817, 7.252, 11.054], [-1.813, 4.677, 11.122], [-4.543, 9.408, 11.124], [2.662, 1.917, 11.21], [1.833, 4.698, 11.29], [-0.086, 1.348, 11.214], [-7.322, 9.896, 11.294], [-0.014, 6.823, 11.331], [-1.79, 9.9, 11.328], [-4.261, 6.432, 13.478], [-3.35, 10.196, 13.651], [-0.544, 5.338, 13.656], [0.839, 2.979, 13.427], [-4.7, 12.574, 13.431], [-1.446, 1.639, 13.727], [-7.001, 11.268, 13.727], [-2.836, 3.987, 13.591], [-1.924, 7.779, 13.584], [-5.667, 8.89, 13.591], [-1.005, 3.521, 15.713], [2.684, 2.448, 15.707], [-3.778, 8.292, 15.657], [-0.093, 7.254, 15.694], [-7.471, 9.376, 15.713], [-2.41, 5.922, 15.657], [1.296, 4.844, 15.72], [-5.152, 10.709, 15.714], [-1.465, 9.63, 15.689], [0.375, 1.119, 15.701], [-0.567, 5.395, 17.803], [3.144, 4.323, 17.806], [-3.301, 10.155, 17.798], [-4.237, 6.447, 17.808], [-7.013, 11.232, 17.8], [-2.861, 4.047, 17.808], [0.839, 2.979, 17.791], [-5.621, 8.844, 17.806], [-1.932, 7.775, 17.799], [-4.704, 12.574, 17.788], [-1.021, 3.514, 19.9], [2.682, 2.447, 19.859], [-3.786, 8.301, 19.931], [-0.078, 7.255, 19.932], [-7.458, 9.373, 19.894], [-2.398, 5.928, 19.939], [1.276, 4.849, 19.878], [-5.148, 10.709, 19.865], [-1.465, 9.626, 19.933], [0.377, 1.114, 19.905]]}}, {"contact_face": "(110)", "contact_strains_percent": [2.0, -6.3], "area_angstrom2": 65.6, "formula": "C64Pt42Si72Zr12", "electron_barrier_eV": 0.79, "hole_barrier_eV": 2.12, "interface_energy_J_per_m2": 1.41, "rough_electron_barrier_at_the_opposite_face_eV": 1.88, "k_mesh": [6, 2, 1], "largest_force_eV_per_angstrom": 0.044, "relaxation_settled": true, "thickest_mixed_layer_angstrom": 0.0, "contact_atoms": 54, "contact_atoms_over_3.6_angstrom_from_the_semiconductors": 36, "structure_from_the_learned_potential": {"lattice_angstrom": [[4.615, 2.664, 0.0], [-6.153, 10.658, 0.0], [0.17, 0.11, 35.582]], "species": ["Pt", "Pt", "Pt", "Pt", "Pt", "Pt", "Pt", "Pt", "Pt", "Zr", "Zr", "Zr", "Pt", "Pt", "Pt", "Pt", "Pt", "Pt", "Si", "Si", "Si", "Si", "Si", "Si", "Si", "Si", "C", "C", "C", "C", "C", "C", "C", "C", "Si", "Si", "Si", "Si", "Si", "Si", "Si", "Si", "C", "C", "C", "C", "C", "C", "C", "C", "Si", "Si", "Si", "Si", "Si", "Si", "Si", "Si", "C", "C", "C", "C", "C", "C", "C", "C", "Si", "Si", "Si", "Si", "Si", "Si", "Si", "Si", "C", "C", "C", "C", "C", "C", "C", "C", "Si", "Si", "Si", "Si", "Si", "Si", "Si", "Si", "C", "C", "C", "C", "C", "C", "C", "C", "Si", "Si", "Si", "Si", "Si", "Si", "Si", "Si", "C", "C", "C", "C", "C", "C", "C", "C", "Si", "Si", "Si", "Si", "Si", "Si", "Si", "Si", "C", "C", "C", "C", "C", "C", "C", "C", "Si", "Si", "Si", "Si", "Si", "Si", "Si", "Si", "C", "C", "C", "C", "C", "C", "C", "C", "Si", "Si", "Si", "Si", "Si", "Si", "Si", "Si", "Pt", "Pt", "Pt", "Pt", "Pt", "Pt", "Zr", "Zr", "Pt", "Pt", "Zr", "Pt", "Pt", "Pt", "Pt", "Pt", "Pt", "Pt", "Pt", "Pt", "Pt", "Zr", "Zr", "Zr", "Pt", "Pt", "Pt", "Pt", "Pt", "Pt", "Pt", "Pt", "Pt", "Zr", "Zr", "Zr"], "cartesian_positions_angstrom": [[0.312, 6.448, -15.541], [-2.004, 5.099, -15.542], [-1.734, 9.994, -15.511], [0.045, 1.547, -15.502], [-4.064, 8.665, -15.475], [2.375, 2.877, -15.464], [-1.91, 7.52, -14.122], [0.214, 4.018, -14.1], [-3.926, 11.105, -14.037], [2.502, 5.355, -13.886], [0.417, 8.858, -13.883], [-1.61, 12.426, -13.81], [-1.729, 9.948, -12.686], [0.254, 6.482, -12.684], [0.027, 1.582, -12.674], [-1.933, 5.06, -12.668], [-3.972, 8.664, -12.515], [2.266, 2.889, -12.497], [0.026, 7.071, -10.448], [-1.582, 4.468, -10.442], [-3.124, 7.186, -10.45], [1.584, 4.343, -10.442], [3.036, 1.851, -10.421], [-4.583, 9.703, -10.42], [-1.552, 9.792, -10.398], [-0.024, 1.744, -10.381], [-0.017, 3.557, -9.814], [0.004, 8.877, -9.814], [-4.606, 11.517, -9.798], [-1.566, 6.258, -9.795], [-1.563, 11.582, -9.786], [1.552, 6.163, -9.782], [-3.058, 8.899, -9.678], [3.087, 3.555, -9.647], [-0.005, 3.559, -7.899], [0.005, 8.879, -7.903], [-1.547, 6.232, -7.898], [-4.61, 11.538, -7.886], [1.544, 6.201, -7.892], [-1.545, 11.561, -7.883], [-3.07, 8.885, -7.83], [3.079, 3.557, -7.812], [1.539, 7.989, -7.272], [-0.007, 5.332, -7.269], [-0.008, 10.654, -7.257], [1.526, 2.66, -7.251], [-1.527, 7.995, -7.242], [-3.074, 10.669, -7.237], [-1.534, 2.676, -7.234], [-6.142, 10.658, -7.23], [-4.618, 7.991, -5.357], [-3.076, 10.664, -5.347], [-3.075, 5.329, -5.367], [-1.53, 7.993, -5.351], [-1.537, 2.672, -5.348], [-0.001, 5.33, -5.365], [0.006, -0.001, -5.344], [1.531, 2.663, -5.353], [-1.537, 11.545, -4.714], [1.539, 0.89, -4.712], [0.005, 8.882, -4.72], [-3.076, 8.88, -4.723], [1.536, 6.22, -4.723], [-1.538, 6.215, -4.724], [3.075, 3.553, -4.721], [0.0, 3.558, -4.717], [-1.538, 11.546, -2.831], [1.538, 0.888, -2.831], [0.0, 8.882, -2.831], [-3.077, 8.882, -2.831], [1.538, 6.217, -2.831], [-1.538, 6.217, -2.831], [3.077, 3.553, -2.831], [0.0, 3.553, -2.831], [-3.077, 12.434, -2.204], [0.0, 1.776, -2.204], [-1.538, 9.77, -2.204], [-4.615, 9.77, -2.204], [0.0, 7.105, -2.204], [-3.077, 7.105, -2.204], [1.538, 4.441, -2.204], [-1.538, 4.441, -2.204], [-3.077, 12.434, -0.317], [0.0, 1.776, -0.317], [-1.538, 9.77, -0.317], [-4.615, 9.77, -0.317], [0.0, 7.105, -0.317], [-3.077, 7.105, -0.317], [1.538, 4.441, -0.317], [-1.538, 4.441, -0.317], [-4.615, 7.993, 0.307], [-3.077, 10.658, 0.307], [-3.077, 5.329, 0.307], [-1.538, 7.993, 0.307], [-1.538, 2.664, 0.307], [0.0, 5.329, 0.307], [0.0, 0.0, 0.307], [1.538, 2.664, 0.307], [-4.615, 7.993, 2.2], [-3.077, 10.658, 2.2], [-3.077, 5.329, 2.2], [-1.538, 7.993, 2.2], [-1.538, 2.664, 2.2], [0.0, 5.329, 2.2], [0.0, 0.0, 2.2], [1.538, 2.664, 2.2], [-3.077, 12.434, 2.831], [0.0, 1.776, 2.831], [-1.538, 9.77, 2.831], [-4.615, 9.77, 2.831], [0.0, 7.105, 2.831], [-3.077, 7.105, 2.831], [1.538, 4.441, 2.831], [-1.538, 4.441, 2.831], [-3.078, 12.436, 4.724], [-0.004, 1.769, 4.716], [-1.535, 9.77, 4.703], [-4.608, 9.771, 4.714], [0.004, 7.096, 4.712], [-3.076, 7.108, 4.706], [1.537, 4.436, 4.725], [-1.545, 4.441, 4.716], [-1.529, 11.547, 5.332], [1.533, 0.886, 5.364], [-0.001, 8.874, 5.316], [-3.064, 8.881, 5.347], [1.544, 6.208, 5.372], [-1.542, 6.226, 5.345], [3.076, 3.555, 5.378], [-0.014, 3.543, 5.341], [0.005, 8.875, 7.18], [-1.515, 11.545, 7.205], [-0.036, 3.54, 7.214], [-1.548, 6.233, 7.225], [-3.06, 8.882, 7.232], [1.526, 0.885, 7.259], [3.076, 3.551, 7.277], [1.542, 6.204, 7.274], [-3.057, 10.662, 7.817], [-0.038, 5.327, 7.817], [-4.594, 7.972, 7.808], [-3.081, 5.329, 7.825], [1.519, 2.669, 7.86], [-1.543, 13.303, 7.898], [-1.514, 8.008, 7.903], [3.07, 5.314, 7.985], [0.028, 5.037, 9.648], [-4.298, 7.699, 9.646], [-3.242, 5.651, 9.655], [1.23, 3.057, 9.655], [-2.954, 10.924, 9.659], [-1.726, 12.958, 9.769], [-1.411, 8.038, 9.84], [-1.409, 2.679, 9.985], [-4.374, 9.621, 10.909], [0.21, 6.777, 11.144], [-1.772, 4.76, 11.195], [0.455, 1.53, 11.225], [-1.475, 9.986, 11.255], [2.684, 3.132, 11.414], [-1.863, 7.663, 12.79], [0.413, 4.062, 12.843], [0.559, 8.951, 12.884], [2.692, 5.402, 12.997], [-3.678, 11.299, 12.983], [-1.422, 12.601, 13.012], [0.44, 6.514, 14.17], [-1.572, 10.085, 14.229], [-1.852, 5.202, 14.207], [-3.883, 8.766, 14.303], [0.261, 1.695, 14.337], [2.556, 3.023, 14.375], [0.339, 4.127, 15.728], [-1.701, 7.648, 15.683], [-3.739, 11.203, 15.789], [2.641, 5.469, 15.785], [0.614, 8.971, 15.728], [-1.434, 12.534, 15.809], [0.227, 1.67, 17.205], [-1.835, 5.228, 17.156], [-3.873, 8.757, 17.202], [2.537, 3.0, 17.224], [0.468, 6.555, 17.156], [-1.564, 10.087, 17.168], [2.657, 5.442, 18.653], [0.601, 8.992, 18.631], [-1.44, 12.538, 18.68], [0.355, 4.1, 18.687], [-1.71, 7.665, 18.676], [-3.75, 11.209, 18.722]]}, "structure_relaxed_in_r2scan": {"lattice_angstrom": [[4.615, 2.664, 0.0], [-6.153, 10.658, 0.0], [0.178, 0.114, 35.547]], "species": ["Pt", "Pt", "Pt", "Pt", "Pt", "Pt", "Pt", "Pt", "Pt", "Zr", "Zr", "Zr", "Pt", "Pt", "Pt", "Pt", "Pt", "Pt", "Si", "Si", "Si", "Si", "Si", "Si", "Si", "Si", "C", "C", "C", "C", "C", "C", "C", "C", "Si", "Si", "Si", "Si", "Si", "Si", "Si", "Si", "C", "C", "C", "C", "C", "C", "C", "C", "Si", "Si", "Si", "Si", "Si", "Si", "Si", "Si", "C", "C", "C", "C", "C", "C", "C", "C", "Si", "Si", "Si", "Si", "Si", "Si", "Si", "Si", "C", "C", "C", "C", "C", "C", "C", "C", "Si", "Si", "Si", "Si", "Si", "Si", "Si", "Si", "C", "C", "C", "C", "C", "C", "C", "C", "Si", "Si", "Si", "Si", "Si", "Si", "Si", "Si", "C", "C", "C", "C", "C", "C", "C", "C", "Si", "Si", "Si", "Si", "Si", "Si", "Si", "Si", "C", "C", "C", "C", "C", "C", "C", "C", "Si", "Si", "Si", "Si", "Si", "Si", "Si", "Si", "C", "C", "C", "C", "C", "C", "C", "C", "Si", "Si", "Si", "Si", "Si", "Si", "Si", "Si", "Pt", "Pt", "Pt", "Pt", "Pt", "Pt", "Zr", "Zr", "Pt", "Pt", "Zr", "Pt", "Pt", "Pt", "Pt", "Pt", "Pt", "Pt", "Pt", "Pt", "Pt", "Zr", "Zr", "Zr", "Pt", "Pt", "Pt", "Pt", "Pt", "Pt", "Pt", "Pt", "Pt", "Zr", "Zr", "Zr"], "cartesian_positions_angstrom": [[0.289, 6.449, -15.533], [-2.032, 5.097, -15.525], [-1.757, 10.001, -15.527], [0.014, 1.551, -15.5], [-4.093, 8.674, -15.479], [2.352, 2.887, -15.446], [-1.941, 7.526, -14.126], [0.187, 4.017, -14.089], [-3.949, 11.11, -14.052], [2.466, 5.356, -13.832], [0.391, 8.875, -13.875], [-1.631, 12.418, -13.791], [-1.75, 9.95, -12.708], [0.225, 6.507, -12.691], [-0.005, 1.572, -12.693], [-1.952, 5.057, -12.659], [-4.002, 8.681, -12.525], [2.237, 2.882, -12.498], [0.032, 7.069, -10.432], [-1.571, 4.465, -10.427], [-3.114, 7.168, -10.446], [1.592, 4.345, -10.422], [3.04, 1.855, -10.406], [-4.586, 9.711, -10.41], [-1.545, 9.795, -10.406], [-0.017, 1.745, -10.382], [-0.01, 3.552, -9.804], [0.006, 8.874, -9.812], [-4.604, 11.52, -9.79], [-1.555, 6.252, -9.785], [-1.559, 11.581, -9.783], [1.562, 6.161, -9.775], [-3.049, 8.895, -9.694], [3.1, 3.56, -9.639], [-0.003, 3.555, -7.891], [0.006, 8.877, -7.902], [-1.544, 6.23, -7.89], [-4.607, 11.536, -7.88], [1.55, 6.194, -7.884], [-1.545, 11.563, -7.881], [-3.064, 8.884, -7.839], [3.086, 3.557, -7.808], [1.54, 7.986, -7.265], [-0.003, 5.33, -7.258], [-0.003, 10.656, -7.256], [1.532, 2.659, -7.241], [-1.526, 7.994, -7.235], [-3.07, 10.665, -7.231], [-1.531, 2.672, -7.219], [-6.139, 10.657, -7.218], [-4.617, 7.99, -5.358], [-3.074, 10.662, -5.346], [-3.076, 5.327, -5.364], [-1.531, 7.992, -5.351], [-1.536, 2.671, -5.342], [-0.001, 5.329, -5.36], [0.008, -0.002, -5.34], [1.533, 2.662, -5.35], [-1.534, 11.544, -4.709], [1.542, 0.889, -4.707], [0.004, 8.881, -4.716], [-3.076, 8.88, -4.718], [1.536, 6.219, -4.716], [-1.539, 6.215, -4.719], [3.077, 3.552, -4.714], [0.002, 3.556, -4.711], [-1.538, 11.546, -2.831], [1.538, 0.888, -2.831], [0.0, 8.882, -2.831], [-3.077, 8.882, -2.831], [1.538, 6.217, -2.831], [-1.538, 6.217, -2.831], [3.077, 3.553, -2.831], [0.0, 3.553, -2.831], [-3.077, 12.434, -2.204], [0.0, 1.776, -2.204], [-1.538, 9.77, -2.204], [-4.615, 9.77, -2.204], [0.0, 7.105, -2.204], [-3.077, 7.105, -2.204], [1.538, 4.441, -2.204], [-1.538, 4.441, -2.204], [-3.077, 12.434, -0.317], [0.0, 1.776, -0.317], [-1.538, 9.77, -0.317], [-4.615, 9.77, -0.317], [0.0, 7.105, -0.317], [-3.077, 7.105, -0.317], [1.538, 4.441, -0.317], [-1.538, 4.441, -0.317], [-4.615, 7.993, 0.307], [-3.077, 10.658, 0.307], [-3.077, 5.329, 0.307], [-1.538, 7.993, 0.307], [-1.538, 2.664, 0.307], [0.0, 5.329, 0.307], [0.0, 0.0, 0.307], [1.538, 2.664, 0.307], [-4.615, 7.993, 2.2], [-3.077, 10.658, 2.2], [-3.077, 5.329, 2.2], [-1.538, 7.993, 2.2], [-1.538, 2.664, 2.2], [0.0, 5.329, 2.2], [0.0, 0.0, 2.2], [1.538, 2.664, 2.2], [-3.077, 12.434, 2.831], [0.0, 1.776, 2.831], [-1.538, 9.77, 2.831], [-4.615, 9.77, 2.831], [0.0, 7.105, 2.831], [-3.077, 7.105, 2.831], [1.538, 4.441, 2.831], [-1.538, 4.441, 2.831], [-3.08, 12.436, 4.726], [-0.003, 1.769, 4.717], [-1.538, 9.769, 4.702], [-4.609, 9.771, 4.718], [0.005, 7.096, 4.709], [-3.073, 7.108, 4.706], [1.54, 4.438, 4.725], [-1.545, 4.442, 4.715], [-1.534, 11.546, 5.332], [1.532, 0.885, 5.368], [-0.002, 8.873, 5.306], [-3.064, 8.878, 5.351], [1.546, 6.209, 5.369], [-1.538, 6.227, 5.342], [3.078, 3.556, 5.378], [-0.014, 3.545, 5.334], [0.006, 8.872, 7.163], [-1.528, 11.541, 7.205], [-0.03, 3.547, 7.204], [-1.54, 6.232, 7.225], [-3.066, 8.875, 7.242], [1.52, 0.881, 7.266], [3.078, 3.553, 7.282], [1.547, 6.21, 7.272], [-3.067, 10.652, 7.834], [-0.028, 5.33, 7.817], [-4.609, 7.966, 7.794], [-3.076, 5.336, 7.81], [1.516, 2.672, 7.84], [-1.548, 13.294, 7.907], [-1.512, 8.002, 7.908], [3.076, 5.323, 7.981], [0.055, 5.041, 9.649], [-4.368, 7.671, 9.628], [-3.233, 5.672, 9.64], [1.221, 3.035, 9.636], [-2.961, 10.898, 9.677], [-1.722, 12.94, 9.786], [-1.138, 8.16, 9.799], [-1.356, 2.719, 9.983], [-4.368, 9.558, 10.929], [0.304, 6.766, 11.178], [-1.723, 4.843, 11.2], [0.514, 1.516, 11.23], [-1.517, 9.986, 11.311], [2.713, 3.209, 11.344], [-1.827, 7.631, 12.797], [0.404, 4.052, 12.869], [0.554, 8.967, 12.878], [2.642, 5.442, 12.967], [-3.693, 11.326, 12.983], [-1.433, 12.612, 13.002], [0.43, 6.542, 14.193], [-1.581, 10.092, 14.224], [-1.855, 5.21, 14.217], [-3.887, 8.771, 14.244], [0.227, 1.703, 14.307], [2.533, 3.04, 14.363], [0.326, 4.131, 15.698], [-1.719, 7.657, 15.639], [-3.764, 11.21, 15.749], [2.63, 5.475, 15.794], [0.594, 8.987, 15.736], [-1.45, 12.537, 15.8], [0.21, 1.677, 17.173], [-1.85, 5.235, 17.145], [-3.89, 8.765, 17.168], [2.518, 3.008, 17.201], [0.451, 6.564, 17.134], [-1.584, 10.091, 17.134], [2.641, 5.447, 18.63], [0.584, 8.999, 18.604], [-1.458, 12.55, 18.643], [0.341, 4.108, 18.69], [-1.726, 7.667, 18.674], [-3.768, 11.224, 18.713]]}}], "notes_on_the_results": {"notes": ["the search could add or remove atoms at the chemical potentials given, as if from a reservoir, and the interface energy includes what that gained; had the two crystals been their only source, with pure elements left over, the same cells would give 2.19 J/m², or less if those elements reacted in turn"]}, "run_times": ["structure search with the learned potential PET-MAD, 3 runs (74 to 223 atoms): 403 to 992 s each on 16 vCPUs (AMD EPYC).", "r²SCAN relaxation in our DFT code, 2 runs (190 to 223 atoms): 357 to 1,016 s each on 16 vCPUs (AMD EPYC, Intel Xeon).", "r²SCAN single point in our DFT code (223 atoms): 1,326 s on 16 vCPUs (Intel Xeon).", "r²SCAN single point in our DFT code (190 atoms): 174 s on 16 vCPUs (AMD EPYC)."]}